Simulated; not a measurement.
{"formula": "SrCa7Mn6Fe2O24", "space_group": "Amm2", "property": "magnetic ground state among collinear orders", "method": {"name": "r²SCAN+U (U = 1.7 eV on Mn and 2.5 eV on Fe)", "program": "dft", "known_error": "On oxides and halides with a U in our tests, it told rightly whether a magnet has a net moment or is an antiferromagnet in 158 of 184, missed measured ordered moments by 0.3 μB on average, and gave an order to 10 of 11 that really have none. Its competing phases and elements may have used any of our builds. Put on one zero, their energies agreed within 0.13 meV per atom in nine of ten, but about one magnetic run in fifty ended in another state."}, "notes": ["The moments are spins alone, and a site's is that within a sphere whose radius is about 0.4 of its atom's shortest bond.", "A label such as Mn1 counts that element's sites, in the structure's order.", "The polarisation is averaged over about 0.1 eV."], "caution": "Some of these results are doubtful; see the notes after them.", "values": {"magnetic_order": "ferrimagnetic", "kind_of_order_is_decided_in_this_method": true, "net_moment_μB_per_formula_unit": 14.0, "magnetisation_T": 0.39, "site_moments_μB": {"Mn1": -2.53, "Mn2": 2.65, "Fe": 3.43, "O1": -0.03, "O2": 0.03}, "spin_polarisation_at_fermi_level_percent": 100, "whole_band_gap_of_the_insulating_spin_eV": 0.98, "list_of_orders": [{"order": "the ground state's order (spins opposed in none of the Mn1–Mn1 pairs at 3.70 Å, none of the Mn2–Mn2 pairs at 3.70 Å, none of the Fe–Fe pairs at 3.73 Å, all of the Mn1–Mn2 pairs at 3.75 Å and all at 3.79 Å)", "energy_meV_per_magnetic_atom": -13.9}, {"order": "spins opposed in all of the Mn1–Mn1 pairs at 3.70 Å, none of the Mn2–Mn2 pairs at 3.70 Å, none of the Fe–Fe pairs at 3.73 Å, half of the Mn1–Mn2 pairs at 3.75 Å and half at 3.79 Å", "energy_meV_per_magnetic_atom": -9.0}, {"order": "spins opposed in none of the Mn1–Mn1 pairs at 3.70 Å, none of the Mn2–Mn2 pairs at 3.70 Å, all of the Fe–Fe pairs at 3.73 Å, all of the Mn1–Mn2 pairs at 3.75 Å and all at 3.79 Å", "energy_meV_per_magnetic_atom": -5.5}, {"order": "parallel spins", "energy_meV_per_magnetic_atom": 0}, {"order": "Fe opposed to Mn", "energy_meV_per_magnetic_atom": 36}, {"order": "spins opposed in all of the Mn1–Mn1 pairs at 3.70 Å, all of the Mn2–Mn2 pairs at 3.70 Å, all of the Fe–Fe pairs at 3.73 Å, all of the Mn1–Mn2 pairs at 3.75 Å and all at 3.79 Å", "energy_meV_per_magnetic_atom": 62}]}, "structure": {"cell": {"a": 7.441, "b": 10.585, "c": 10.709}, "sites": [["Sr", "2a", 0, 0, -0.0008], ["Ca", "2a", 0, 0, 0.4951], ["Ca", "2b", 0.5, 0, 0.0045], ["Ca", "2b", 0.5, 0, 0.5028], ["Ca", "4d", 0, 0.2474, 0.2538], ["Ca", "4e", 0.5, 0.2509, 0.2469], ["Mn", "4c", 0.2514, 0, 0.2516], ["Mn", "8f", 0.2512, 0.2489, 0.4999], ["Fe", "4c", 0.2508, 0, 0.7489], ["O", "2a", 0, 0, 0.2221], ["O", "2a", 0, 0, 0.7142], ["O", "2b", 0.5, 0, 0.2878], ["O", "2b", 0.5, 0, 0.7862], ["O", "4d", 0, 0.2466, 0.5372], ["O", "4e", 0.5, 0.2511, 0.4625], ["O", "8f", 0.2116, 0.1243, 0.3756], ["O", "8f", 0.2924, 0.125, 0.6226], ["O", "8f", 0.216, 0.1294, 0.8714], ["O", "8f", 0.2887, 0.1248, 0.1253]], "relaxed_in": "r²SCAN+U (U = 1.7 eV on Mn and 2.5 eV on Fe)", "starting_structure": "a calculated one from the Materials Project"}, "ground_state": {"method": "r²SCAN+U", "program": "dft", "energy_above_hull_meV_per_atom": 30}, "notes_on_the_results": {"notes": ["By their coarse meshes of k-points, the list's energies can be several meV off.", "The crystal's relaxation moved far from the starting structure.", "Spins are parallel out to 3.71 Å, and opposed in all of the Mn1–Mn2 pairs at 3.74 Å and in none of the Fe–Mn2 pairs at 3.75 Å. The pairs that O bridges at over 140° are Mn–O–Mn at 3.70 to 3.79 Å (156 to 163°), 4/7 opposed; Fe–O–Fe at 3.71 Å (156°) and 3.73 Å (158°), all parallel; and Fe–O–Mn at 3.75 Å (161°) and 3.78 Å (164°), all parallel.", "This is the lowest state found from 66 collinear starts. The list's distances and energies, per Mn or Fe atom, are from rougher runs with fewer k-points, on the structure relaxed from parallel spins. With the two compared states relaxed and with the full k-points, this state lies 15.6 meV per Mn or Fe atom below parallel spins. The list leaves out further states, from −5.0 up.", "The electrons with a U may settle in several states, and this is the lowest that a search found in this cell.", "It is a half-metal, with its gap in the minority spin.", "The crystal comes out as a metal with its U, which suits insulators: a U favours moments, and an order of charges or orbitals that would open a gap can be missed."]}}